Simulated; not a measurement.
{"material": "amorphous SiO₂/largely crystalline HfO₂ with an oxide layer of 75% W and 25% Rb", "family": "dipole layers between amorphous silica and largely crystalline hafnia", "design": {"dopant": "W", "codopant": "Rb", "share": 25}, "added_cations_1e14_per_cm2": {"Rb": 1.81, "W": 5.44}, "method": "Learned potentials made this structure. NEP89 quenched the two films, and PET-MAD relaxed them, and then, with every mass set to 25 u, melted the middle of the stack at 5000 K, held it at 3200 K for 4.5 ps, cooled it to 1400 K in 9 ps and then to 100 K, and relaxed it. r²SCAN at 500 eV (PAW, Γ point, dipole correction) then relaxed it for up to 12 steps, towards 0.12 eV/Å. Atoms tagged 0 stayed where the potentials put them, and those tagged 2 moved as one body. The undoped stacks' and crystalline oxides' values were calculated beforehand in the DFT code, with the same PAW files. A threshold shift is the vacuum step of a blank, which is the same stack with a layer of HfO₂, less this stack's.", "check_against_measurements": "This method missed its check: for six elements, differences between mean shifts were 0.32 V off, where 0.25 was allowed and predicting no change gives 0.44. That supports a large change's direction, and not its size. The other quantities are unchecked. No measured shift was compared for Rb. No measured shift was compared for W.", "limits": "There is no silicon channel, gate metal or fixed charge, and the layer was put at the interface by hand. The potentials have no explicit long-range electrostatics. PET-MAD's energies favour large dipoles more than r²SCAN's do, so it probably exaggerates differences between layers. The slab's free faces can set its gap. The melt's height is fixed by an assumed volume for each oxide, which the added thickness mostly repeats.", "note": "This is one small glass. Its step scatters from glass to glass by 0.6 to 1.2 V, depending on the layer, so only the mean of many is a prediction. A state's shares are as the DFT code divides it among the atoms, and another division would give other shares.", "zero_of_the_shifts": "The blank only adds HfO₂ to HfO₂, which should shift nothing, yet its vacuum step lies 0.26 ± 0.05 V from that of the stack with no layer, for an unknown cause. So the zero of these shifts is unsure by about that much, and those from the blank were mostly more negative than the measured ones.", "threshold_shift_of_all_cells_V": {"mean": -0.943, "standard_error": 0.091, "cells": 125, "mean_from_the_stack_with_no_layer": -0.665}, "r2SCAN": {"vacuum_step_hafnia_less_silica_eV": -0.33, "slab_gap_eV": 2.768, "highest_filled_state_shares": {"O": 0.95, "Si": 0.0, "Hf": 0.05, "W": 0.0, "Rb": 0.0}, "lowest_empty_state_shares": {"O": 0.38, "Si": 0.0, "Hf": 0.04, "W": 0.58, "Rb": 0.0}, "threshold_shift_V": -1.098, "largest_force_left_eV_per_angstrom": 0.075, "dopants": {"Rb": {"effective_coordination_number": 7.61, "oxygen_bond_angstrom": 2.971, "share_of_its_oxygens_on_Si": 0.31, "share_of_its_oxygens_on_Hf": 0.38}, "W": {"effective_coordination_number": 4.34, "oxygen_bond_angstrom": 1.828, "share_of_its_oxygens_on_Si": 0.04, "share_of_its_oxygens_on_Hf": 0.7}}, "Si_O_Si_bridges": 47, "oxygens_on_one_Si": 2, "O_O_bonds": 0}, "structure_from_the_learned_potentials": {"cell_angstrom": [10.5, 10.5, 30.0], "elements": "O Si Si Si O O O Si O O O Si Si O Si O Si Si Si O Si O O Si O O O Si Si O O O O O Si O O Si O O Si O O O O Si O O Si O O O O Si O Si O O O Si Si O O Si O O O O O O O O O O O O O O O Hf O O O Hf O O O Hf O O Hf O Hf O O O O Hf O O O Hf O O Hf O O Hf Hf Hf O O O Hf O Hf O O O O O Hf Hf Hf Hf O O O Hf Hf O O Hf O O O Hf Hf Hf O Hf O O O W O O W O O O W O W W O O O O Rb O W O O Rb O O O O O O", "tags": "001111000001101110010001101001100011101001111100110101001111100011011110122121111112121212212111211222211221211221212212121221111222122211212221111111111111111111111111111", "positions_angstrom": [[3.377, 3.662, 5.69], [4.443, 4.417, 6.674], [7.027, 6.421, 8.851], [3.642, 1.176, 12.094], [7.418, 6.881, 12.163], [4.385, 7.657, 18.547], [4.053, 10.207, 8.139], [3.452, 9.07, 7.136], [10.32, 10.194, 5.504], [0.429, 7.787, 6.787], [9.6, 4.135, 7.002], [3.48, 8.797, 12.114], [4.684, 10.209, 9.689], [0.727, 4.237, 5.047], [4.712, 3.796, 12.321], [4.043, 0.944, 10.53], [0.812, 7.602, 11.123], [1.226, 7.245, 8.136], [0.24, 4.218, 8.12], [1.294, 6.114, 11.555], [5.361, 7.169, 6.619], [0.87, 9.965, 7.959], [9.397, 2.346, 5.013], [8.266, 7.908, 11.239], [0.797, 1.307, 9.777], [4.699, 8.564, 6.232], [8.027, 1.82, 10.553], [9.644, 3.925, 5.415], [10.428, 0.563, 8.634], [3.701, 10.247, 12.841], [9.057, 10.402, 9.207], [4.219, 6.012, 6.552], [7.773, 5.666, 7.646], [6.551, 6.678, 5.627], [1.118, 2.332, 10.993], [4.804, 3.512, 10.72], [9.837, 3.724, 9.441], [0.819, 9.331, 6.459], [4.53, 2.281, 12.886], [2.749, 7.837, 7.974], [1.814, 3.294, 5.893], [8.05, 7.298, 9.738], [2.073, 1.63, 12.085], [3.736, 7.702, 13.281], [3.285, 4.596, 12.555], [2.448, 5.046, 11.225], [6.019, 4.172, 6.282], [0.948, 5.666, 8.232], [7.779, 0.223, 10.166], [6.295, 0.002, 9.539], [9.992, 1.498, 7.381], [9.831, 7.879, 11.724], [1.41, 1.772, 5.483], [4.654, 4.643, 9.588], [2.364, 9.515, 6.008], [7.235, 5.285, 6.137], [1.882, 8.678, 11.698], [1.81, 3.717, 10.526], [0.66, 7.794, 9.542], [8.991, 3.16, 10.762], [7.449, 5.295, 12.613], [4.112, 3.984, 8.199], [5.928, 7.349, 8.146], [10.37, 1.303, 5.799], [6.121, 5.328, 9.625], [10.2, 2.627, 11.737], [1.483, 3.366, 7.491], [7.879, 9.515, 11.31], [4.342, 8.903, 10.681], [8.192, 4.374, 11.461], [3.495, 5.668, 10.14], [8.346, 4.826, 5.02], [4.924, 0.706, 18.504], [3.398, 5.338, 23.169], [10.396, 0.087, 23.166], [0.175, 2.249, 19.371], [6.896, 7.866, 22.979], [5.442, 3.903, 18.163], [1.555, 4.126, 21.285], [3.315, 7.442, 20.348], [8.505, 9.056, 21.024], [2.097, 1.021, 20.922], [7.333, 2.849, 14.359], [10.397, 3.864, 24.555], [6.874, 1.934, 19.45], [8.646, 2.571, 24.926], [8.658, 4.206, 20.656], [1.647, 1.201, 23.449], [9.069, 0.195, 18.589], [5.146, 7.823, 24.935], [3.398, 3.863, 24.552], [2.461, 0.294, 18.129], [5.149, 1.2, 23.449], [3.482, 2.567, 19.435], [3.666, 9.475, 20.164], [1.595, 6.879, 21.313], [3.396, 2.612, 22.966], [7.818, 0.167, 20.109], [5.351, 4.107, 21.248], [1.651, 5.011, 24.986], [3.397, 0.085, 23.163], [8.647, 6.456, 23.466], [1.646, 2.57, 24.92], [8.949, 0.712, 15.205], [5.3, 5.962, 17.878], [8.647, 10.267, 24.983], [10.398, 5.34, 23.174], [6.998, 7.569, 20.806], [10.396, 9.12, 24.562], [8.182, 6.898, 17.442], [6.407, 7.814, 16.999], [5.147, 2.569, 24.921], [10.39, 2.616, 22.968], [0.663, 0.414, 19.085], [5.148, 5.01, 24.985], [10.302, 7.796, 20.809], [10.388, 7.867, 22.98], [8.644, 7.824, 24.941], [6.439, 9.229, 19.625], [6.896, 2.614, 22.967], [8.673, 6.614, 21.406], [8.646, 1.204, 23.452], [7.038, 3.205, 20.979], [5.149, 6.452, 23.463], [6.898, 3.863, 24.554], [1.951, 6.434, 16.32], [8.774, 8.653, 16.322], [8.603, 1.55, 21.368], [3.348, 7.47, 15.274], [3.397, 9.119, 24.558], [6.899, 5.339, 23.171], [1.648, 10.266, 24.98], [10.345, 3.279, 20.96], [5.146, 10.266, 24.981], [1.644, 7.824, 24.933], [8.649, 5.012, 24.987], [5.347, 9.247, 17.87], [3.448, 4.052, 20.721], [6.897, 9.118, 24.561], [5.113, 6.983, 21.309], [1.647, 6.453, 23.463], [6.898, 0.086, 23.166], [3.395, 7.864, 22.978], [2.209, 1.025, 15.252], [0.775, 6.444, 17.757], [0.461, 9.584, 20.434], [9.86, 6.231, 16.564], [8.703, 10.369, 16.675], [9.695, 7.234, 18.858], [7.537, 2.66, 16.934], [9.794, 3.49, 15.58], [8.136, 3.944, 15.416], [0.938, 4.902, 18.498], [2.091, 10.195, 16.314], [5.916, 2.264, 17.61], [5.034, 1.141, 21.288], [5.92, 4.742, 12.788], [3.823, 9.216, 16.33], [1.624, 8.836, 15.211], [10.488, 10.446, 13.206], [8.225, 5.283, 14.018], [3.726, 0.803, 20.112], [7.29, 5.263, 16.649], [4.884, 2.085, 16.238], [2.296, 3.544, 16.349], [1.716, 7.653, 18.8], [6.972, 6.415, 19.105], [6.913, 0.067, 17.052], [0.313, 10.374, 17.002], [4.509, 6.118, 16.051], [3.676, 5.552, 19.458]]}, "structure_after_r2SCAN": {"cell_angstrom": [10.5, 10.5, 30.0], "elements": "O Si Si Si O O O Si O O O Si Si O Si O Si Si Si O Si O O Si O O O Si Si O O O O O Si O O Si O O Si O O O O Si O O Si O O O O Si O Si O O O Si Si O O Si O O O O O O O O O O O O O O O Hf O O O Hf O O O Hf O O Hf O Hf O O O O Hf O O O Hf O O Hf O O Hf Hf Hf O O O Hf O Hf O O O O O Hf Hf Hf Hf O O O Hf Hf O O Hf O O O Hf Hf Hf O Hf O O O W O O W O O O W O W W O O O O Rb O W O O Rb O O O O O O", "tags": "001111000001101110010001101001100011101001111100110101001111100011011110122121111112121212212111211222211221211221212212121221111222122211212221111111111111111111111111111", "positions_angstrom": [[3.377, 3.662, 5.69], [4.443, 4.417, 6.674], [7.026, 6.417, 8.851], [3.675, 1.122, 12.069], [7.437, 6.843, 12.164], [4.406, 7.146, 18.071], [4.053, 10.207, 8.139], [3.452, 9.07, 7.136], [10.32, 10.194, 5.504], [0.429, 7.787, 6.787], [9.6, 4.135, 7.002], [3.539, 8.73, 11.991], [4.727, 10.209, 9.651], [0.727, 4.237, 5.047], [4.736, 3.755, 12.307], [4.103, 0.935, 10.507], [0.824, 7.57, 11.112], [1.226, 7.245, 8.136], [0.24, 4.218, 8.12], [1.302, 6.085, 11.554], [5.361, 7.169, 6.619], [0.87, 9.965, 7.959], [9.397, 2.346, 5.013], [8.276, 7.878, 11.243], [0.802, 1.307, 9.767], [4.699, 8.564, 6.232], [8.068, 1.785, 10.544], [9.644, 3.925, 5.415], [10.428, 0.563, 8.634], [3.754, 10.163, 12.752], [9.08, 10.369, 9.208], [4.219, 6.012, 6.552], [7.773, 5.666, 7.646], [6.551, 6.678, 5.627], [1.147, 2.334, 10.978], [4.814, 3.495, 10.702], [9.856, 3.702, 9.426], [0.819, 9.331, 6.459], [4.542, 2.242, 12.864], [2.749, 7.837, 7.974], [1.814, 3.294, 5.893], [8.054, 7.284, 9.736], [2.112, 1.598, 12.036], [3.874, 7.538, 13.014], [3.314, 4.576, 12.551], [2.473, 5.034, 11.227], [6.019, 4.172, 6.282], [0.948, 5.666, 8.232], [7.801, 0.196, 10.16], [6.335, -0.005, 9.491], [9.992, 1.498, 7.381], [9.845, 7.856, 11.713], [1.41, 1.772, 5.483], [4.66, 4.638, 9.587], [2.364, 9.515, 6.008], [7.235, 5.285, 6.137], [1.927, 8.642, 11.621], [1.842, 3.712, 10.51], [0.643, 7.776, 9.534], [9.011, 3.137, 10.748], [7.478, 5.243, 12.57], [4.112, 3.984, 8.199], [5.928, 7.349, 8.146], [10.37, 1.303, 5.799], [6.121, 5.324, 9.614], [10.234, 2.64, 11.722], [1.483, 3.366, 7.491], [7.879, 9.482, 11.297], [4.392, 8.873, 10.571], [8.188, 4.372, 11.362], [3.509, 5.666, 10.14], [8.346, 4.826, 5.02], [4.977, 0.32, 18.068], [3.52, 4.908, 22.736], [10.518, -0.343, 22.732], [0.301, 1.802, 18.966], [7.018, 7.435, 22.545], [5.384, 3.357, 17.578], [1.653, 3.692, 20.907], [3.428, 6.993, 19.916], [8.613, 8.63, 20.601], [2.219, 0.546, 20.568], [7.617, 2.606, 13.846], [10.52, 3.434, 24.121], [6.99, 1.511, 18.98], [8.768, 2.14, 24.492], [8.773, 3.775, 20.215], [1.769, 0.77, 23.015], [9.157, -0.296, 18.245], [5.268, 7.392, 24.501], [3.52, 3.432, 24.118], [2.52, -0.077, 17.737], [5.271, 0.77, 23.015], [3.555, 2.159, 19.112], [3.811, 9.035, 19.608], [1.718, 6.438, 20.889], [3.518, 2.181, 22.532], [7.858, -0.282, 19.728], [5.505, 3.674, 20.814], [1.773, 4.58, 24.552], [3.519, -0.346, 22.729], [8.769, 6.026, 23.032], [1.768, 2.14, 24.486], [8.962, 0.362, 14.924], [5.386, 5.461, 17.464], [8.769, 9.837, 24.549], [10.52, 4.91, 22.74], [7.11, 7.123, 20.4], [10.518, 8.69, 24.128], [8.211, 6.497, 17.025], [6.45, 7.427, 16.611], [5.269, 2.139, 24.487], [10.512, 2.185, 22.534], [0.724, -0.044, 18.703], [5.27, 4.579, 24.551], [10.426, 7.371, 20.387], [10.51, 7.437, 22.546], [8.766, 7.394, 24.507], [6.49, 8.773, 19.262], [7.018, 2.183, 22.533], [8.802, 6.188, 20.972], [8.768, 0.773, 23.018], [7.173, 2.755, 20.535], [5.271, 6.022, 23.029], [7.02, 3.432, 24.12], [2.005, 6.06, 15.963], [8.798, 8.23, 15.854], [8.695, 1.12, 20.929], [3.44, 7.079, 14.964], [3.519, 8.688, 24.124], [7.021, 4.908, 22.737], [1.77, 9.835, 24.546], [10.458, 2.857, 20.539], [5.268, 9.835, 24.547], [1.766, 7.394, 24.499], [8.771, 4.581, 24.553], [5.368, 8.799, 17.554], [3.564, 3.629, 20.427], [7.019, 8.688, 24.127], [5.216, 6.547, 20.883], [1.769, 6.023, 23.029], [7.02, -0.345, 22.732], [3.517, 7.433, 22.544], [2.248, 0.689, 14.93], [0.803, 6.046, 17.375], [0.576, 9.167, 20.087], [9.894, 5.778, 16.189], [8.778, 9.915, 16.333], [9.729, 6.878, 18.424], [7.682, 2.277, 16.495], [9.974, 3.16, 15.19], [8.303, 3.572, 15.096], [0.983, 4.518, 18.142], [2.15, 9.808, 15.935], [6.044, 1.753, 17.113], [5.158, 0.667, 20.842], [5.953, 4.686, 12.772], [3.876, 8.832, 15.993], [1.717, 8.474, 14.796], [10.546, 10.425, 12.971], [8.314, 5.144, 13.926], [3.807, 0.385, 19.692], [7.31, 4.83, 16.346], [5.136, 1.469, 15.68], [2.551, 3.127, 16.22], [1.731, 7.262, 18.428], [7.021, 5.989, 18.693], [7.003, -0.348, 16.767], [0.367, 9.903, 16.618], [4.579, 5.667, 15.639], [3.78, 5.076, 19.089]]}, "run_times": ["melt and quench of 2 cells with the learned potential PET-MAD, 64 runs (171 atoms): 2,789 to 5,677 s each on 4 vCPUs (AMD EPYC, Intel Xeon).", "r²SCAN relaxation, 128 runs (171 atoms): 146 to 1,477 s each on 16 vCPUs (AMD EPYC, Intel Xeon).", "HSE06 single point, 4 runs (171 atoms): 483 to 1,180 s each on 16 vCPUs (AMD EPYC, Intel Xeon)."]}